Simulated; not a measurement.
{"formula": "Y5Ag2In", "space_group": "I4/mcm", "property": "magnetic moments under pressure", "method": {"name": "r²SCAN, from cells of slightly less and more volume with the shape and atoms relaxed, at 0 K", "program": "dft", "known_error": "In our tests of r²SCAN on three strongly magnetic metals, the net moment's fall with pressure was within 12% of the measured one in two of them, but three times too small in YFe₂, and in 29 crystals whose d ln m/d ln V was 1 or more, another meta-GGA found no magnetic order in half, and typically differed by a factor of two in the rest."}, "caution": "The crystal's structure or ground state is in some doubt; see the notes after the results.", "values": {"log_moment_slope_with_log_volume": null, "hydrostatic_bulk_modulus_GPa": 55.6}, "structure": {"cell": {"a": 8.045, "c": 13.483}, "sites": [["Y", "4c", 0, 0, 0], ["Y", "16l", 0.1568, 0.6568, 0.1483], ["Ag", "8h", 0.3678, 0.8678, 0], ["In", "4a", 0, 0, 0.25]], "relaxed_in": "r²SCAN", "starting_structure": "a calculated one from the Alexandria database"}, "ground_state": {"method": "r²SCAN", "program": "dft", "energy_above_hull_meV_per_atom": 27, "magnetic_order": "ferromagnetic", "kind_of_order_is_decided_in_this_method": false}, "notes_on_the_results": {"notes": ["With 2% less and more volume (steps of 0.02 in ln V), and the shape and atoms relaxed, in the same magnetic order, the pressure changes by +1.15 and −1.07 GPa, which is a bulk modulus of 55.6 GPa. Each 1% of volume changes a by 0.34% and c by 0.32%.", "The moments are lost when squeezed, so no slope is given. From the squeezed cell to the stretched one, the integral of the spin density's size is 0.000, 0.080 and 0.114 μB per atom.", "The remaining notes are on the crystal's structure and ground state.", "The magnetic order is undecided, since the lowest states are too close to rank with confidence. DFT often gives a metal weak moments that the real one lacks, so this one's may not be real."]}, "run_times": {"this_property": ["r²SCAN relaxation in a fixed cell, 9 runs (16 atoms, 200 k-points, spin-polarised): from 78 s (1 step) to 6.8 min (3 steps) on 16 vCPUs, summing to 24 min."]}}